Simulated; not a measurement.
{"formula": "KSb(PO4)2", "space_group": "R-3", "property": "Seebeck coefficient against doping and temperature", "of": {"carriers": "holes"}, "method": {"name": "Boltzmann equation at a constant relaxation time, on r²SCAN's bands with spin–orbit coupling", "program": "The DFT code and BoltzTraP2 26.3.1", "known_error": "In our only tests with gaps over 1 eV in r²SCAN, on three oxides and TiCoSb, whose gaps reach 2.2 eV, it fell short of all 14 measured coefficients, typically by a third. Our checks add no k-points between the lines that a note describes, so a value can occasionally be off by several times what they show, above all where many bands cross near an edge, as in a supercell."}, "notes": ["Each mass is that of one parabolic band with as many holes and the same conductivity or Seebeck coefficient.", "The values without an axis are for grains of all orientations side by side.", "While one sign of carrier conducts, the coefficient depends on how the relaxation time changes with energy, and not on its length. The second set of values has scattering in proportion to the density of states, which in doped crystals missed measurements by more, nearly always falling short, and sometimes had the wrong sign.", "Doping only moves the Fermi level in the static crystal's bands, which is crude at 10²¹ per cm³. Phonon drag and polarons are left out, and whether the crystal can be so doped or so heated isn't calculated.", "The remaining notes are on the crystal's structure and ground state.", "The gap in r²SCAN is typically 20 to 30% too narrow, by our tests."], "caution": "Some of these results are doubtful; see the notes after them.", "structure": {"cell": {"a": 4.784, "c": 25.423}, "sites": [["K", "3a", 0, 0, 0], ["Sb", "3b", 0, 0, 0.5], ["P", "6c", 0, 0, 0.2355], ["O", "6c", 0, 0, 0.2936], ["O", "18f", 0.017, 0.3787, 0.8792]], "relaxed_in": "r²SCAN", "starting_structure": "a calculated one from the Materials Project"}, "values": {"net_doping_per_cm3": [1e+18, 1e+19, 1e+20, 1e+21], "seebeck_coefficient_microvolt_per_K": {"300 K": [724, 525, 330, 155], "600 K": [809, 610, 413, 218], "900 K": [844, 645, 447, 249]}, "seebeck_coefficient_with_scattering_by_density_of_states_microvolt_per_K": {"300 K": [641, 443, 250, 84], "600 K": [743, 544, 347, 156], "900 K": [795, 597, 399, 203]}, "seebeck_coefficient_by_axis_microvolt_per_K": {"a": {"300 K": [718, 520, 325, 147], "600 K": [801, 602, 404, 209], "900 K": [836, 637, 439, 241]}, "c": {"300 K": [728, 530, 334, 161], "600 K": [815, 616, 418, 224], "900 K": [849, 650, 452, 254]}}, "conductivity_over_relaxation_time_1e18_per_ohm_m_s": {"300 K": [0.0076, 0.076, 0.75, 6.9], "600 K": [0.0052, 0.052, 0.51, 4.8], "900 K": [0.0036, 0.035, 0.35, 3.3]}, "conductivity_over_relaxation_time_by_axis_1e18_per_ohm_m_s": {"a": {"300 K": [0.005, 0.05, 0.49, 4.4], "600 K": [0.0032, 0.032, 0.32, 2.9], "900 K": [0.0021, 0.021, 0.21, 1.9]}, "c": {"300 K": [0.013, 0.13, 1.3, 12], "600 K": [0.0092, 0.092, 0.91, 8.5], "900 K": [0.0064, 0.064, 0.64, 6.1]}}, "fermi_level_below_the_valence_band_top_eV": {"300 K": [-0.15, -0.09, -0.02, 0.05], "600 K": [-0.37, -0.25, -0.13, 0.0], "900 K": [-0.61, -0.44, -0.26, -0.07]}, "conductivity_mass_in_electron_masses": {"300 K": [3.7, 3.7, 3.7, 4.1], "600 K": [5.4, 5.4, 5.5, 5.9], "900 K": [7.9, 7.9, 8.0, 8.5]}, "seebeck_mass_in_electron_masses": {"300 K": [5.9, 6.0, 6.0, 6.4], "600 K": [5.8, 5.8, 5.7, 5.6], "900 K": [5.0, 5.0, 5.0, 4.8]}, "highest_power_factor_over_relaxation_time_1e10_W_per_m_K2_s": {"300 K": 17, "600 K": 23, "900 K": 21}, "doping_at_that_power_factor_per_cm3": {"300 K": 1e+21, "600 K": 1e+21, "900 K": 1e+21}, "seebeck_coefficient_at_that_power_factor_microvolt_per_K": {"300 K": 155, "600 K": 218, "900 K": 249}, "gap_of_these_bands_eV": 4.07}, "ground_state": {"method": "r²SCAN", "program": "dft", "energy_above_hull_meV_per_atom": 0, "magnetic_order": "none"}, "notes_on_the_results": {"notes": ["The bands have a gap of 4.07 eV, against a gap of 4.08 eV without spin–orbit coupling.", "Within 0.3 eV of their top, the valence bands have maxima at the zone-boundary point k = (0, 0, 1.5) (one valley), at the zone-boundary point k = (0, 0, 1.5) (one valley, 0.02 eV lower) and at Γ (one valley, 0.28 eV lower). Here k is in the reciprocal axes of the conventional cell. Valleys with a barrier of under 15 meV between them count as one. Where two bands cross, the interpolation can make the crossing look like a valley.", "The sums count the calculated bands' states within 1.2 eV of the band edges, with BoltzTraP2's limit on the Fermi function's argument (fd._FD_XMAX) set to 60. For the second set, our script finds the mean squared velocity at each energy in bins of 0.005 meV, on up to eight randomly shifted k-meshes.", "BoltzTraP2 interpolated the bands from 258 k-points that symmetry leaves distinct, and misses further points near the edges by about 1 meV. The crystal's lattice planes lie up to 8.5 Å apart, so each k-point near a band edge was put on a line of 16 across the zone, at right angles to those planes. As a check, the sums were repeated with lines of half as many, and with a Fourier series that is smoother from one line to the next, each time with other random shifts. That changes the given tables of Seebeck coefficients and conductivities by 3% or less, with a coefficient's size taken as at least 86 μV/K and at most 500.", "The highest power factor is sought among the dopings of 10¹⁷ to 10²¹ per cm³ that give the coefficient the carriers' own sign, and leave the Fermi level within 0.5 eV of the gap. At 300, 600 and 900 K it is still rising at one of those limits."]}, "run_times": {"this_property": ["r²SCAN+SOC single point with band energies, 2 runs (12 atoms, 64 k-points): 17 s (bands at 46 k-points) and 17 s (bands at 64 k-points) on 16 vCPUs (Intel Xeon).", "r²SCAN+SOC single point with band energies (12 atoms, 64 k-points, bands at 186 k-points): 67 s on 4 vCPUs (Intel Xeon).", "BoltzTraP2, band interpolation and Boltzmann transport, 3 runs (12 atoms, 7 bands): from 12 s (130 irreducible k-points) to 14 s (258 irreducible k-points) on 4 vCPUs (AMD EPYC), summing to 38 s.", "BoltzTraP2, band interpolation and search for valleys (12 atoms, 7 bands, 78 irreducible k-points): 2 s on 4 vCPUs (AMD EPYC).", "Together these used 16 vCPU-minutes."]}}